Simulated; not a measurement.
{"formula": "BaZn2As2", "space_group": "Pnma", "property": "point defect", "of": {"defect": "C on As's site", "site": ["As", "4c", 0.3504, 0.25, 0.0399]}, "method": {"name": "r²SCAN supercell at one k-point, searched from several starting structures in PBEsol, corrected for its size, and set against HSE06's band edges", "program": "VASP 6.6.1, with our DFT code for the band edges and the permittivity, and pydefect 0.10.1 for the correction", "known_error": "Twenty-four acceptors' levels were 0.26 eV from measured ones on average, and mostly too deep; formation energies were 0.5 eV off for Schottky and Frenkel pairs, nearly all in halides, and a like calculation of neutral oxygen vacancies was 0.8 eV off."}, "notes": ["Only the nearest neighbours are listed, so longer bonds may be left out."], "caution": "Some of these results are doubtful; see the notes after them.", "values": {"host_band_gap_eV": 0.78, "stable_charges": [0, -1], "transition_levels": [{"charges": "0/-1", "above_valence_band_eV": 0.01, "below_conduction_band_eV": 0.77, "kind": "shallow acceptor"}], "formation_energy_with_fermi_level_at_valence_band_top_eV": {"0": 2.63, "-1": 2.64}, "formation_energy_with_fermi_level_in_mid_gap_eV": 2.25, "growth_for_these_energies": {"favours_the_defect": "most", "chemical_potentials_from_elements_at_0_K_eV": {"C": 0.0, "As": -1.14}, "in_equilibrium_with": ["elemental C", "solid BaZn₁₃ from the Materials Project", "solid Ba₂ZnAs₂ from the Materials Project"]}}, "structure": {"cell": {"a": 10.032, "b": 4.246, "c": 10.874}, "sites": [["Ba", "4c", 0.247, 0.25, 0.3262], ["Zn", "4c", 0.048, 0.25, 0.6172], ["Zn", "4c", 0.099, 0.25, 0.0505], ["As", "4c", 0.3504, 0.25, 0.0399], ["As", "4c", 0.4788, 0.25, 0.6595]], "relaxed_in": "r²SCAN", "starting_structure": "a measured one from the Crystallography Open Database"}, "ground_state": {"method": "r²SCAN", "program": "our DFT code", "energy_above_hull_meV_per_atom": 0, "magnetic_order": "none"}, "notes_on_the_results": {"notes": ["Charges from +1 to −1 were calculated, in a supercell of 60 atoms whose images lie 10.0 Å apart. There, at one mean-value k-point, away from Γ, VASP relaxed nine defect structures with PBEsol, and then, with r²SCAN, the best at each charge that the defect held. A relaxation stops, often at its first step in the second functional, once it is predicted to gain under 4 meV more in the first or 8 meV in the second, and that gain is counted. One that runs out of steps may have up to 50 meV left. The size correction (after Kumagai and Oba) uses a static permittivity of 19 to 24 by axis, from our DFT code's perturbation theory with r²SCAN. That functional gives this crystal a direct gap of only 0.54 eV, so the permittivity is a rough one, from a coarse k-mesh that avoids the points of high symmetry. Of two sites it is on the one that is lowest at a charge of −1, by 0.31 eV in PBEsol. Its other charges were started only there, and on another site its levels may differ.", "Aligned by the mean electrostatic potential, HSE06's valence-band top lies 0.17 eV below r²SCAN's, and its conduction-band bottom 0.10 eV above r²SCAN's, whose gap is 0.51 eV with the supercell's settings. Unless it is said below, a deep level stays put while those edges move, so its depth changes by that edge's shift.", "The level (0/−1) is shallow: no deeper state of its hole was found by a search that began in PBEsol, and a hydrogen-like model with a calculated band mass of 0.32 free-electron masses binds it by under 0.01 eV.", "At a charge of −1, it has 4 Zn at 2.07 to 2.15 Å and 3 Ba at 3.19 to 3.31 Å, where As had 4 Zn at 2.50 to 2.62 Å and 3 Ba at 3.29 Å.", "The remaining notes are on the crystal's structure and ground state.", "Learned potentials relaxed some other structures of this formula and put them higher, and DFT didn't calculate them, so one may still be lower.", "At its size, the gap in r²SCAN is typically 20 to 40% too narrow, by our tests, and can be under half the real one."]}, "run_times": {"this_property": ["Our DFT code, r²SCAN single point (20 atoms, 24 k-points): 17 s on 4 vCPUs (Intel Xeon 6975P-C).", "Our DFT code, HSE06 single point (20 atoms, 32 k-points): 1.8 min on 32 vCPUs (AMD EPYC).", "Our DFT code, r²SCAN single point with band energies (20 atoms, 63 k-points, bands at 4 k-points): 18 s on 4 vCPUs (AMD EPYC 9R45).", "Our DFT code, r²SCAN DFPT permittivity and Born charges with their ground state (20 atoms, 20 k-points): 46 s on one H100 GPU.", "Our DFT code, r²SCAN DFPT Γ-point phonons with their ground state (20 atoms, 20 k-points): 24 min on 16 vCPUs (AMD EPYC).", "pydefect, finite-size charge corrections, 8 runs: 2 to 3 s each on 4 vCPUs, summing to 23 s.", "Its runs, timed or not, include those on the perfect crystal, and any on an element, but not those behind its hull of competing phases."]}}